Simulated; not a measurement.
{"series": "recombinative desorption, as the crystal changes (reaction: Br* + H* → HBr(g); face: (110); cover of the other sites: H; site: two bonded surface atoms)", "what_changes": "the crystal", "about": "These values are gathered from the members' own records, and the series may have further members that aren't given here. A pair of members is compared in the methods that have both. The methods disagree on it if two put it in opposite orders, each by more than any stated margin, and it's otherwise too close to tell if one is within that margin. Signs are counted likewise. A percentage is null where the mean size is within the margin. Agreement between methods doesn't show that they're right.", "quantities": [{"quantity": "the barrier from the lowest earlier minimum on the surface to the saddle, in eV", "methods_and_checks": ["Plane-wave PAW DFT on slabs in the DFT code, with no zero-point terms. A learned potential proposed the structures, r²SCAN+rVV10 converged them, and any other method is a single point on those. This sort of step missed our check against measurements. Against 6 measured barriers to the desorption of H₂ from Si, Ge and diamond, and of HCl and HBr from Ge, with zero-point terms added and the lowest of our mechanisms for each, r²SCAN+rVV10 was off by 0.33 eV on average (15% of their mean size), and too high in 4. On the same structures the error was 0.34 eV (15%) in HSE06-D3(BJ), 0.43 eV (19%) in rev-vdW-DF2, 0.49 eV (21%) in RPBE. Of 8 differences over 0.3 eV between those cases, r²SCAN+rVV10 had the right sign in 8, and was off by 0.63 eV (39%) on average. Most of the references rest on desorption peaks with an assumed prefactor, and are uncertain by about 15%. The largest misses, on diamond, are each for one mechanism. RPBE has no dispersion term, so can put a state that dispersion binds, as it does a large adsorbed molecule, far too high. The methods' agreement is therefore also counted without it. A value “on a cluster” is a hybrid's on the slab, corrected to the named method on a cluster that is cut from it, and so isn't independent of that hybrid's."], "members": [{"member": "Ge, at two bonded surface atoms (Ge–Br and Ge–H)", "r²SCAN+rVV10": 2.02, "CCSD(T) on a cluster": 2.14, "HSE06-D3(BJ)": 2.02, "rev-vdW-DF2": 1.68, "RPBE": 1.65, "ωB97M-V on a cluster": 2.15}, {"member": "Si, at two bonded surface atoms (Si–Br and Si–H)", "note": "Its own record lists a doubt. Its saddle is very loose, or another motion's.", "r²SCAN+rVV10": 2.89, "CCSD(T) on a cluster": 3.01, "HSE06-D3(BJ)": 2.83, "rev-vdW-DF2": 2.62, "RPBE": 2.41, "ωB97M-V on a cluster": 3.02}, {"member": "diamond, at two bonded surface atoms (C–Br and C–H)", "note": "Only a part of the step has a saddle."}], "agreement": {"margin": 0.03, "all methods but CCSD(T) on a cluster and RPBE and ωB97M-V on a cluster": {"on_each_member's_sign": {"agree": 2, "disagree": 0}, "on_each_pair's_order": {"agree": 1, "disagree": 0}}, "all methods": {"on_each_member's_sign": {"agree": 2, "disagree": 0}, "on_each_pair's_order": {"agree": 1, "disagree": 0}}, "HSE06-D3(BJ) against r²SCAN+rVV10": {"on_each_member's_sign": {"agree": 2, "disagree": 0}, "on_each_pair's_order": {"agree": 1, "disagree": 0}, "mean_difference": -0.03, "mean_absolute_difference_as_percent_of_the_mean_size": 1.2, "mean_absolute_difference_in_changes_between_members_as_percent_of_their_mean_size": 6.9}, "rev-vdW-DF2 against r²SCAN+rVV10": {"on_each_member's_sign": {"agree": 2, "disagree": 0}, "on_each_pair's_order": {"agree": 1, "disagree": 0}, "mean_difference": -0.305, "mean_absolute_difference_as_percent_of_the_mean_size": 12.4, "mean_absolute_difference_in_changes_between_members_as_percent_of_their_mean_size": 8.0}, "CCSD(T) on a cluster against r²SCAN+rVV10": {"on_each_member's_sign": {"agree": 2, "disagree": 0}, "on_each_pair's_order": {"agree": 1, "disagree": 0}, "mean_difference": 0.12, "mean_absolute_difference_as_percent_of_the_mean_size": 4.9, "mean_absolute_difference_in_changes_between_members_as_percent_of_their_mean_size": 0.0}, "RPBE against r²SCAN+rVV10": {"on_each_member's_sign": {"agree": 2, "disagree": 0}, "on_each_pair's_order": {"agree": 1, "disagree": 0}, "mean_difference": -0.425, "mean_absolute_difference_as_percent_of_the_mean_size": 17.3, "mean_absolute_difference_in_changes_between_members_as_percent_of_their_mean_size": 12.6}, "ωB97M-V on a cluster against r²SCAN+rVV10": {"on_each_member's_sign": {"agree": 2, "disagree": 0}, "on_each_pair's_order": {"agree": 1, "disagree": 0}, "mean_difference": 0.13, "mean_absolute_difference_as_percent_of_the_mean_size": 5.3, "mean_absolute_difference_in_changes_between_members_as_percent_of_their_mean_size": 0.0}}}, {"quantity": "the largest rise on the whole way from the reactants to the products, any desorption included, in eV", "methods_and_checks": ["Plane-wave PAW DFT on slabs in the DFT code, with no zero-point terms. A learned potential proposed the structures, r²SCAN+rVV10 converged them, and any other method is a single point on those. This sort of step missed our check against measurements. Against 6 measured barriers to the desorption of H₂ from Si, Ge and diamond, and of HCl and HBr from Ge, with zero-point terms added and the lowest of our mechanisms for each, r²SCAN+rVV10 was off by 0.33 eV on average (15% of their mean size), and too high in 4. On the same structures the error was 0.34 eV (15%) in HSE06-D3(BJ), 0.43 eV (19%) in rev-vdW-DF2, 0.49 eV (21%) in RPBE. Of 8 differences over 0.3 eV between those cases, r²SCAN+rVV10 had the right sign in 8, and was off by 0.63 eV (39%) on average. Most of the references rest on desorption peaks with an assumed prefactor, and are uncertain by about 15%. The largest misses, on diamond, are each for one mechanism. RPBE has no dispersion term, so can put a state that dispersion binds, as it does a large adsorbed molecule, far too high. The methods' agreement is therefore also counted without it. A value “on a cluster” is a hybrid's on the slab, corrected to the named method on a cluster that is cut from it, and so isn't independent of that hybrid's."], "members": [{"member": "Ge, at two bonded surface atoms (Ge–Br and Ge–H)", "r²SCAN+rVV10": 2.3, "CCSD(T) on a cluster": 2.34, "HSE06-D3(BJ)": 2.35, "rev-vdW-DF2": 1.87, "RPBE": 1.65, "ωB97M-V on a cluster": 2.38}, {"member": "Si, at two bonded surface atoms (Si–Br and Si–H)", "note": "Its own record lists a doubt.", "r²SCAN+rVV10": 3.17, "CCSD(T) on a cluster": 3.17, "HSE06-D3(BJ)": 3.17, "rev-vdW-DF2": 2.9, "RPBE": 2.45, "ωB97M-V on a cluster": 3.22}, {"member": "diamond, at two bonded surface atoms (C–Br and C–H)", "note": "Its own record lists a doubt.", "r²SCAN+rVV10": 2.51, "HSE06-D3(BJ)": 2.65, "rev-vdW-DF2": 2.43, "RPBE": 1.75, "ωB97M-V": 2.71}], "agreement": {"margin": 0.03, "all methods but CCSD(T) on a cluster and RPBE and ωB97M-V on a cluster": {"on_each_member's_sign": {"agree": 3, "disagree": 0}, "on_each_pair's_order": {"agree": 3, "disagree": 0}}, "all methods": {"on_each_member's_sign": {"agree": 3, "disagree": 0}, "on_each_pair's_order": {"agree": 3, "disagree": 0}}, "HSE06-D3(BJ) against r²SCAN+rVV10": {"on_each_member's_sign": {"agree": 3, "disagree": 0}, "on_each_pair's_order": {"agree": 3, "disagree": 0}, "mean_difference": 0.0633, "mean_absolute_difference_as_percent_of_the_mean_size": 2.4, "mean_absolute_difference_in_changes_between_members_as_percent_of_their_mean_size": 16.1}, "rev-vdW-DF2 against r²SCAN+rVV10": {"on_each_member's_sign": {"agree": 3, "disagree": 0}, "on_each_pair's_order": {"agree": 3, "disagree": 0}, "mean_difference": -0.26, "mean_absolute_difference_as_percent_of_the_mean_size": 9.8, "mean_absolute_difference_in_changes_between_members_as_percent_of_their_mean_size": 40.2}, "RPBE against r²SCAN+rVV10": {"on_each_member's_sign": {"agree": 3, "disagree": 0}, "on_each_pair's_order": {"agree": 3, "disagree": 0}, "mean_difference": -0.71, "mean_absolute_difference_as_percent_of_the_mean_size": 26.7, "mean_absolute_difference_in_changes_between_members_as_percent_of_their_mean_size": 12.6}, "CCSD(T) on a cluster against r²SCAN+rVV10": {"on_each_member's_sign": {"agree": 2, "disagree": 0}, "on_each_pair's_order": {"agree": 1, "disagree": 0}, "mean_difference": 0.02, "mean_absolute_difference_as_percent_of_the_mean_size": 0.7, "mean_absolute_difference_in_changes_between_members_as_percent_of_their_mean_size": 4.6}, "ωB97M-V on a cluster against r²SCAN+rVV10": {"on_each_member's_sign": {"agree": 2, "disagree": 0}, "on_each_pair's_order": {"agree": 1, "disagree": 0}, "mean_difference": 0.065, "mean_absolute_difference_as_percent_of_the_mean_size": 2.4, "mean_absolute_difference_in_changes_between_members_as_percent_of_their_mean_size": 3.4}}}, {"quantity": "the reaction energy, in eV", "methods_and_checks": ["Plane-wave PAW DFT on slabs in the DFT code, with no zero-point terms. A learned potential proposed the structures, r²SCAN+rVV10 converged them, and any other method is a single point on those. This sort of step missed our check against measurements. Against 6 measured barriers to the desorption of H₂ from Si, Ge and diamond, and of HCl and HBr from Ge, with zero-point terms added and the lowest of our mechanisms for each, r²SCAN+rVV10 was off by 0.33 eV on average (15% of their mean size), and too high in 4. On the same structures the error was 0.34 eV (15%) in HSE06-D3(BJ), 0.43 eV (19%) in rev-vdW-DF2, 0.49 eV (21%) in RPBE. Of 8 differences over 0.3 eV between those cases, r²SCAN+rVV10 had the right sign in 8, and was off by 0.63 eV (39%) on average. Most of the references rest on desorption peaks with an assumed prefactor, and are uncertain by about 15%. The largest misses, on diamond, are each for one mechanism. RPBE has no dispersion term, so can put a state that dispersion binds, as it does a large adsorbed molecule, far too high. The methods' agreement is therefore also counted without it. A value “on a cluster” is a hybrid's on the slab, corrected to the named method on a cluster that is cut from it, and so isn't independent of that hybrid's."], "members": [{"member": "Ge, at two bonded surface atoms (Ge–Br and Ge–H)", "r²SCAN+rVV10": 2.3, "CCSD(T) on a cluster": 2.34, "HSE06-D3(BJ)": 2.35, "rev-vdW-DF2": 1.87, "RPBE": 1.46, "ωB97M-V on a cluster": 2.38}, {"member": "Si, at two bonded surface atoms (Si–Br and Si–H)", "note": "Its own record lists a doubt.", "r²SCAN+rVV10": 3.17, "CCSD(T) on a cluster": 3.17, "HSE06-D3(BJ)": 3.17, "rev-vdW-DF2": 2.9, "RPBE": 2.45, "ωB97M-V on a cluster": 3.22}, {"member": "diamond, at two bonded surface atoms (C–Br and C–H)", "note": "Its own record lists a doubt.", "r²SCAN+rVV10": 2.51, "HSE06-D3(BJ)": 2.65, "rev-vdW-DF2": 2.43, "RPBE": 1.75, "ωB97M-V": 2.71}], "agreement": {"margin": 0.03, "all methods but CCSD(T) on a cluster and RPBE and ωB97M-V on a cluster": {"on_each_member's_sign": {"agree": 3, "disagree": 0}, "on_each_pair's_order": {"agree": 3, "disagree": 0}}, "all methods": {"on_each_member's_sign": {"agree": 3, "disagree": 0}, "on_each_pair's_order": {"agree": 3, "disagree": 0}}, "HSE06-D3(BJ) against r²SCAN+rVV10": {"on_each_member's_sign": {"agree": 3, "disagree": 0}, "on_each_pair's_order": {"agree": 3, "disagree": 0}, "mean_difference": 0.0633, "mean_absolute_difference_as_percent_of_the_mean_size": 2.4, "mean_absolute_difference_in_changes_between_members_as_percent_of_their_mean_size": 16.1}, "rev-vdW-DF2 against r²SCAN+rVV10": {"on_each_member's_sign": {"agree": 3, "disagree": 0}, "on_each_pair's_order": {"agree": 3, "disagree": 0}, "mean_difference": -0.26, "mean_absolute_difference_as_percent_of_the_mean_size": 9.8, "mean_absolute_difference_in_changes_between_members_as_percent_of_their_mean_size": 40.2}, "RPBE against r²SCAN+rVV10": {"on_each_member's_sign": {"agree": 3, "disagree": 0}, "on_each_pair's_order": {"agree": 3, "disagree": 0}, "mean_difference": -0.773, "mean_absolute_difference_as_percent_of_the_mean_size": 29.1, "mean_absolute_difference_in_changes_between_members_as_percent_of_their_mean_size": 13.8}, "CCSD(T) on a cluster against r²SCAN+rVV10": {"on_each_member's_sign": {"agree": 2, "disagree": 0}, "on_each_pair's_order": {"agree": 1, "disagree": 0}, "mean_difference": 0.02, "mean_absolute_difference_as_percent_of_the_mean_size": 0.7, "mean_absolute_difference_in_changes_between_members_as_percent_of_their_mean_size": 4.6}, "ωB97M-V on a cluster against r²SCAN+rVV10": {"on_each_member's_sign": {"agree": 2, "disagree": 0}, "on_each_pair's_order": {"agree": 1, "disagree": 0}, "mean_difference": 0.065, "mean_absolute_difference_as_percent_of_the_mean_size": 2.4, "mean_absolute_difference_in_changes_between_members_as_percent_of_their_mean_size": 3.4}}}]}